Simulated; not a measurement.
{"formula": "Ca3Pd4Si4", "space_group": "Immm", "property": "electric field gradients and quadrupole couplings", "method": {"name": "r²SCAN", "program": "our DFT code", "known_error": "In our tests on 74 crystals, 83 quadrupole couplings of various elements lay typically 10% from the measured ones, and within 25% four times in five, though small ones can be far off."}, "notes": ["The gradients are for atoms at rest. Vzz is the tensor's principal value of largest size. A coupling is the size of eQVzz/h, for the isotope's tabulated quadrupole moment Q (Stone, IAEA, INDC(NDS)-0833, 2021). A site's number counts its element's sites in the structure's order."], "caution": "Some of these results are doubtful; see the notes after them.", "values": {"sites": {"Ca1": {"Vzz_1e21_V_per_m2": 1.01, "asymmetry": 0.98, "isotope": "43Ca", "quadrupole_coupling_size_MHz": 0.994, "highest_NQR_line_MHz": 0.191}, "Ca2": {"Vzz_1e21_V_per_m2": 0.48, "asymmetry": 0.96, "Vzz_axis": "along c", "isotope": "43Ca", "quadrupole_coupling_size_MHz": 0.469, "highest_NQR_line_MHz": 0.09}, "Pd1": {"Vzz_1e21_V_per_m2": 4.7, "asymmetry": 0.05, "isotope": "105Pd", "quadrupole_coupling_size_MHz": 75.0, "highest_NQR_line_MHz": 22.5}, "Pd2": {"Vzz_1e21_V_per_m2": 11.8, "asymmetry": 0.1, "isotope": "105Pd", "quadrupole_coupling_size_MHz": 188, "highest_NQR_line_MHz": 56.2}, "Si1": {"Vzz_1e21_V_per_m2": 2.17, "asymmetry": 0.19}, "Si2": {"Vzz_1e21_V_per_m2": -1.1, "asymmetry": 0.67}}}, "structure": {"cell": {"a": 4.171, "b": 4.238, "c": 24.012}, "sites": [["Ca", "2a", 0, 0, 0], ["Ca", "4j", 0.5, 0, 0.1448], ["Pd", "4i", 0, 0, 0.248], ["Pd", "4j", 0.5, 0, 0.4014], ["Si", "4i", 0, 0, 0.4519], ["Si", "4j", 0.5, 0, 0.3022]], "relaxed_in": "r²SCAN", "starting_structure": "a calculated one from the Alexandria database"}, "ground_state": {"method": "r²SCAN", "program": "our DFT code", "energy_above_hull_meV_per_atom": 18, "magnetic_order": "none"}, "notes_on_the_results": {"notes": ["At Ca1, a coarser mesh of k-points changes the gradient by 7%.", "At Ca2, a coarser mesh of k-points changes the gradient by 5%.", "The gradient at Pd1 and Pd2 is what is left of large parts that cancel. In our repeats of gradients over 0.3 × 10²¹ V/m² that passed our other checks, our DFT code's and VASP's sizes differed by over a quarter at 3 of 36 sites of Pd and 12 of 55 of Pt.", "At Pd1, Pd2, Si1 and Si2, a coarser mesh of k-points may change the gradient by up to a quarter, or by 0.04 × 10²¹ V/m² where it is small.", "Where the asymmetry is near 1, Vzz's sign and axis say little."]}, "run_times": {"this_property": ["Our DFT code, r²SCAN single point with electric field gradients (11 atoms, 880 k-points): 13 s on 16 vCPUs (AMD EPYC).", "Our DFT code, r²SCAN single point with electric field gradients (11 atoms, 400 k-points): 33 s on 4 vCPUs (AMD EPYC).", "Together these used 5.7 vCPU-minutes."]}}